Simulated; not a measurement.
{"formula": "YMnO3", "space_group": "P6_3cm", "property": "band gap", "method": {"name": "HSE06, without phonons or spin–orbit coupling", "program": "dft", "known_error": "In our tests on 44 magnetic insulators of 3d metals, HSE06 missed the measured gap, mostly an edge of absorption, by 0.7 eV on average, and was usually too wide."}, "notes": ["Excitations within a partly filled d shell can absorb light far below this gap.", "The remaining notes are on the crystal's structure and ground state.", "r²SCAN+U can choose the wrong magnetic order, or give one to a crystal that really has none."], "caution": "The crystal's structure or ground state is in some doubt; see the notes after the results.", "structure": {"cell": {"a": 6.138, "c": 11.446}, "sites": [["Y", "2a", 0, 0, 0], ["Y", "4b", "1/3", "2/3", 0.044], ["Mn", "6c", 0.3338, 0, 0.2753], ["O", "2a", 0, 0, 0.2986], ["O", "4b", "1/3", "2/3", 0.2561], ["O", "6c", 0.3066, 0, 0.1122], ["O", "6c", 0.3596, 0, 0.4383]], "relaxed_in": "r²SCAN+U (U = 1.7 eV on Mn)", "starting_structure": "a measured one from the Crystallography Open Database"}, "values": {"band_gap_eV": 2.59, "gap_type": "direct", "valence_top_at": "Γ", "conduction_bottom_at": "Γ", "least_direct_gap_eV": 2.59, "sizes_of_the_largest_moments_within_atomic_spheres_μB": {"Mn": 3.26}}, "measured": ["Measured: optical gap 1.35 eV (powder, absorption edge).", "Measured: optical gap 1.28 eV (hexagonal, single crystal, 298 K, absorption edge).", "Measured: ordered moment 3.24 μB (hexagonal, for Mn, 6 K, neutron powder diffraction).", "Measured: ordered moment 2.9 μB (hexagonal, for Mn, 30 K, neutron powder diffraction)."], "ground_state": {"method": "r²SCAN+U", "program": "dft", "energy_above_hull_meV_per_atom": 0, "band_gap_eV": 1.3, "magnetic_order": "ferrimagnetic", "kind_of_order_is_decided_in_this_method": false}, "notes_on_the_results": {"notes": ["Both edges belong to the majority spin.", "The remaining notes are on the crystal's structure and ground state.", "The magnetic order is undecided, since the lowest states are too close to rank with confidence.", "The gap depends on the order: in r²SCAN+U and on the same k-points, another state, with opposed spins and no net moment, has a gap that is 0.06 eV wider."]}, "run_times": {"this_property": ["HSE06 single point with band energies (30 atoms, 24 k-points, bands at 2 k-points, spin-polarised): 2.4 min on 16 vCPUs (AMD EPYC)."]}}